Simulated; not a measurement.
{"formula": "RbCrSnTe3", "space_group": "P2_1/m", "property": "magnetic ground state among collinear orders", "method": {"name": "r²SCAN+rVV10", "program": "dft", "known_error": "On insulators without a U in our tests, it told rightly whether a magnet has a net moment or is an antiferromagnet in 124 of 135, missed measured ordered moments by 0.4 μB on average, and gave an order to 9 of 22 that really have none. Its competing phases and elements may have used any of our builds. Put on one zero, their energies agreed within 0.13 meV per atom in nine of ten, but about one magnetic run in fifty ended in another state."}, "notes": ["The moments are spins alone, and a site's is that within a sphere whose radius is about 0.4 of its atom's shortest bond.", "A label such as Te1 counts that element's sites, in the structure's order.", "The values with spin–orbit coupling rest on a further run, with no atom moved and the spins started along c. All the others leave it out."], "caution": "Some of these results are doubtful; see the notes after them.", "structure": {"cell": {"a": 9.271, "b": 4.195, "c": 11, "beta": 109.82}, "sites": [["Rb", "2e", 0.2078, 0.25, 0.2483], ["Cr", "2e", 0.6314, 0.25, 0.1539], ["Sn", "2e", 0.1306, 0.25, 0.5508], ["Te", "2e", 0.1514, 0.25, 0.813], ["Te", "2e", 0.5764, 0.25, 0.8956], ["Te", "2e", 0.6404, 0.25, 0.4168]], "relaxed_in": "r²SCAN+rVV10", "starting_structure": "a calculated one from the Alexandria database"}, "values": {"magnetic_order": "ferromagnetic", "kind_of_order_is_decided_in_this_method": false, "net_moment_μB_per_formula_unit": 3.0, "magnetisation_T": 0.17, "site_moments_μB": {"Cr": 3.21, "Te1": -0.08, "Te2": -0.18, "Te3": -0.03}, "with_spin_orbit": {"sizes_of_spin_moments_μB": {"Cr": 3.22, "Te": {"from": 0.04, "to": 0.18}}, "net_spin_moment_μB_per_formula_unit": 3.01}, "without_it_on_the_same_k_points": {"sizes_of_spin_moments_μB": {"Cr": 3.22, "Te": {"from": 0.04, "to": 0.18}}, "net_spin_moment_μB_per_formula_unit": 3.0}, "list_of_orders": [{"order": "parallel spins", "energy_meV_per_magnetic_atom": 0}, {"order": "spins opposed in none of the Cr–Cr pairs at 4.02 Å, none at 8.59 Å and all at 8.85 Å", "energy_meV_per_magnetic_atom": 0.8}, {"order": "spins opposed in none of the Cr–Cr pairs at 4.02 Å, all at 8.59 Å and all at 8.85 Å", "energy_meV_per_magnetic_atom": 2.9}, {"order": "spins opposed in none of the Cr–Cr pairs at 4.02 Å, all at 8.59 Å and none at 8.85 Å", "energy_meV_per_magnetic_atom": 3.4}, {"order": "spins opposed in all of the Cr–Cr pairs at 4.02 Å, none at 8.59 Å and all at 8.85 Å", "energy_meV_per_magnetic_atom": 52}]}, "ground_state": {"method": "r²SCAN+rVV10", "program": "dft", "energy_above_hull_meV_per_atom": 22}, "notes_on_the_results": {"notes": ["By their coarse meshes of k-points, the list's energies can be several meV off.", "The magnetic order is undecided, since the lowest states are too close to rank with confidence. One of them has opposed spins and no net moment, and the values are for another.", "This is the lowest state found from ten collinear starts. The list's distances and energies, per Cr, are from rougher runs with fewer k-points, on the structure relaxed from parallel spins. With the full k-points, and relaxed only where that promised a gain, the best other state lies 0.9 meV per Cr higher. The gap depends on the order: in r²SCAN+rVV10 and on the same k-points, another state, with opposed spins and no net moment, has a gap that is 0.11 eV wider. The list leaves out further states, from +29 up.", "Calculated moments can open a gap as narrow as this crystal's in one that is really a metal, as r²SCAN's do in TaSe₂, though a real gap may also be wider."]}}